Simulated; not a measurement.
{"formula": "Mg4Pd3Sn8", "space_group": "P-4m2", "property": "Bader charges", "method": {"name": "r²SCAN, with Bader's analysis of the density", "program": "our DFT code", "known_error": "In our tests on over 100 crystals, our DFT code's and VASP's mean charges of an element differed by 0.01 e in the median, and by about 0.3 e at most, in perchlorates, where our DFT code's match a calculation with all the electrons."}, "notes": ["Sites are numbered by element in the order of the structure's list, and are given only where an element's atoms differ by 0.05 e or more.", "A Bader charge is not an oxidation state: in a salt it's usually smaller, and in an alloy it also counts how the atoms share the space.", "Our own script averages the atoms' charges, and gives any maximum of the density on a bond between two like atoms of a non-metal or metalloid to those atoms.", "Electrons between the atoms, as in an electride, count as an atom's unless the density has a maximum there.", "The values leave out spin–orbit coupling.", "The remaining notes are on the crystal's structure and ground state.", "r²SCAN puts grey tin, the reference for Sn, about 0.1 eV per atom too far below white tin, the metal (against the real difference in Mehl et al., arXiv:2010.07168). So a metal's formation energy can be about 0.1 eV too high for each Sn atom, as our fit to measured intermetallics also finds, with a wide scatter. That changes its energy above the hull only where elemental Sn is a competing phase."], "values": {"mean_charges_e": {"Mg": 1.56, "Pd": -1.24, "Sn": -0.31}, "charges_of_unlike_sites_e": {"Pd1": -1.11, "Pd2": -1.01, "Pd3": -1.61, "Sn1": -0.4, "Sn2": -0.25, "Sn3": -0.38, "Sn4": -0.21}, "mean_basin_volumes_Å3": {"Mg": 7.0, "Pd": 23.9, "Sn": 30.3}}, "structure": {"cell": {"a": 4.372, "c": 17.885}, "sites": [["Mg", "2g", 0, 0.5, 0.0978], ["Mg", "2g", 0, 0.5, 0.5901], ["Pd", "1a", 0, 0, 0], ["Pd", "1b", 0.5, 0.5, 0], ["Pd", "1c", 0.5, 0.5, 0.5], ["Sn", "2e", 0, 0, 0.2862], ["Sn", "2f", 0.5, 0.5, 0.2286], ["Sn", "2g", 0, 0.5, 0.4116], ["Sn", "2g", 0, 0.5, 0.9042]], "relaxed_in": "r²SCAN", "starting_structure": "a calculated one from the Alexandria database"}, "ground_state": {"method": "r²SCAN", "program": "our DFT code", "energy_above_hull_meV_per_atom": 111, "magnetic_order": "none"}, "run_times": {"this_property": ["Our DFT code, r²SCAN single point with Bader charges (15 atoms, 256 k-points): 90 s on 4 vCPUs (Intel Xeon)."]}}